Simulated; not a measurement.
{"formula": "KOs2O6", "space_group": "Fd-3m", "property": "relaxed structure and formation energy", "method": {"name": "r²SCAN", "program": "dft", "known_error": "On oxides and halides in our tests, it missed measured formation enthalpies by 0.07 eV per atom and volumes by 1% on average. Its competing phases and elements may have used any of our builds. Put on one zero, their energies agreed within 0.13 meV per atom in nine of ten, but about one magnetic run in fifty ended in another state."}, "notes": ["A learned potential took the relaxation's first steps, and DFT finished it. No distortion of lower symmetry was looked for, except any that an order of spins or orbitals brings, so the crystal may be unstable against one.", "The values with spin–orbit coupling rest on a further run, with no atom moved and the spins started along c. All the others leave it out.", "The hull is built from a list of measured and predicted phases of these elements, in the same method. Most of those were relaxed by a learned potential and then loosely by DFT, which in a few left the potential's cell as it was.", "In our tests the cohesive energies of 22 transition metals missed by 0.4 eV per atom on average, and a compound carries its elements' errors in proportion.", "The formation energy is relative to bcc K, hcp Os and O₂ molecules.", "A real form can lie above another if it is made at high pressure or temperature. DFT can also misrank two forms, as r²SCAN puts rutile above anatase, and hcp Co above bcc.", "Without a U, r²SCAN can turn an insulating oxide or halide with moments into a metal.", "The magnetic orders were compared without spin–orbit coupling, which is strong on Os, and can change which is lowest.", "r²SCAN can give a metal moments that are too large, or that the real one lacks, and can choose the wrong order."], "caution": "Some of these results are doubtful; see the notes after them.", "structure": {"origin_choice": 2, "cell": {"a": 10.088}, "sites": [["K", "8a", 0.125, 0.125, 0.125], ["Os", "16d", 0.5, 0.5, 0.5], ["O", "48f", 0.433, 0.125, 0.125]], "relaxed_in": "r²SCAN", "before_relaxation": {"source": "a measured one from the Crystallography Open Database", "space_group": "Fd-3m", "origin_choice": 2, "cell": {"a": 10.086}, "sites": [["K", "8a", 0.125, 0.125, 0.125], ["Os", "16d", 0.5, 0.5, 0.5], ["O", "48f", 0.436, 0.125, 0.125]]}}, "values": {"formation_energy_eV_per_atom": -1.315, "energy_above_hull_meV_per_atom": 20, "cohesive_energy_eV_per_atom": 5.11, "band_gap_eV": 0.0, "states_at_fermi_level_per_eV_per_atom": 0.25, "unenhanced_sommerfeld_coefficient_mJ_per_K2_per_mol_of_atoms": 0.59, "density_g_per_cm3": 6.67, "volume_Å3_per_atom": 14.26, "magnetic_order": "antiferromagnetic", "kind_of_order_is_decided_in_this_method": true, "net_moment_μB_per_formula_unit": 0.0, "formation_energy_with_spin_orbit_eV_per_atom": -1.324, "band_gap_with_spin_orbit_eV": 0.0, "states_at_fermi_level_with_spin_orbit_per_eV_per_atom": 0.33, "dimensions_of_bonding": 3, "is_polar": false, "nearest_neighbours_Å": {"Os–O": 1.91, "K–O": 3.11}, "neighbours": {"K": "18 O (6 at 3.11 and 12 at 3.61 Å)", "Os": "6 O at 1.91 Å [OsO₆ octahedron]", "O": "2 Os at 1.91 Å (139° apart) and 3 K (1 at 3.11 and 2 at 3.61 Å)"}, "shortest_distances_of_other_pairs_Å": {"Os–Os": 3.57}, "lowest_mixture_of_other_formulas": [{"formula": "KOs4O12", "space_group": "Amm2", "share_of_atoms": 0.63, "formation_energy_eV_per_atom": -1.215, "structure_is_by_analogy": true}, {"formula": "KOsO3", "space_group": "Pn-3", "share_of_atoms": 0.37, "formation_energy_eV_per_atom": -1.479, "structure_is_from": "Alexandria"}], "energy_above_that_mixture_meV_per_atom": -2}, "measured": ["Measured at an unlisted temperature: a = 10.086 Å (Journal of Solid State Chemistry 179, 336, 2006; COD 1529026). The relaxed volume is 0.1% larger. In the measured cell, the relaxed fractional coordinates put every atom within 0.03 Å of its measured place.", "The measured superconducting critical temperature is 9.6 K, by heat-relaxation calorimetry, on a single crystal (Hiroi et al., arXiv:0704.1528, 2007).", "The measured Sommerfeld coefficient is 70 mJ/K² per mole of formula units, by heat-relaxation calorimetry, on a single crystal (Hiroi et al., arXiv:0704.1528, 2007).", "Measured: Sommerfeld coefficient 7.89 mJ/(K²·mol of atoms) (β-pyrochlore, approximate).", "Measured: Sommerfeld coefficient 7.78 mJ/(K² mol of atoms) (by heat-relaxation calorimetry, on a single crystal).", "Measured: band gap 0 eV (β-pyrochlore, a metal, no gap).", "Measured: volume 14.25 Å³/atom (diffraction)."], "notes_on_the_results": {"notes": ["The states at the Fermi level are averaged over about 0.1 eV. Its bands overlap so little that this average may be what gives it most of them, so they and the Sommerfeld coefficient are only rough.", "Through its 6 O, Os shares corners with 6 Os (Os–O–Os 139°). That count leaves out K.", "The crystal lies 20 meV per atom above another structure of this formula, one from the Materials Project in space group P-1. That structure has a formation energy of −1.335 eV per atom and 12.4 Å³ per atom, and is listed with 18 atoms in its primitive cell. On its own mesh of k-points, that structure's gap is zero in r²SCAN (a full calculation may find another magnetic order, and a gap that differs by about 1 eV).", "The relaxed crystal is itself among the listed phases, one from the Materials Project, and the Materials Project or the COD lists a sample in its space group.", "In its magnetic order, a distortion shifts atoms by up to 0.09 Å, which is averaged out in the structure that is given. Before that averaging, Os has 6 O (2 at 1.89, 2 at 1.91 and 2 at 1.92 Å).", "It has no gap, as the valence and conduction bands overlap, by at least 0.17 eV.", "With spin–orbit coupling it has no gap, as the valence and conduction bands overlap by at least 0.10 eV. Without it there is none, as they overlap by at least 0.17 eV. The two overlaps come from different k-points, so a change in them needn't all be the coupling's."]}, "run_times": {"relaxation_and_ground_state": ["r²SCAN single point, 2 runs (18 atoms): 8 s (7×7×7 k-mesh) and 9 s (4×4×4 k-mesh, spin-polarised) on 4 vCPUs (AMD EPYC).", "r²SCAN relaxation, 2 runs (18 atoms, 6×6×6 k-mesh, spin-polarised, 4 steps): 7 to 11 s each on 16 vCPUs.", "r²SCAN single point, 6 runs: from 7 s (18 atoms, 5×5×5 k-mesh, light settings) to 24 s (36 atoms, 64 k-points, light settings) on 4 vCPUs (AMD EPYC), summing to 96 s.", "r²SCAN single point, 7 runs (spin-polarised): from 8 s (18 atoms, 5×5×5 k-mesh, light settings) to 37 s (36 atoms, 245 k-points) on 16 vCPUs (AMD EPYC), summing to 2.3 min.", "r²SCAN relaxation, 6 runs: from 7 s (18 atoms, 6×6×6 k-mesh, 5 steps) to 69 s (36 atoms, 72 k-points, spin-polarised, 7 steps) on 16 vCPUs (AMD EPYC), summing to 3.6 min.", "r²SCAN single point with band energies, 3 runs (36 atoms, 245 k-points, spin-polarised): from 52 s (bands at 15 k-points) to 78 s (bands at 66 k-points) on 16 vCPUs (AMD EPYC), summing to 3.0 min.", "r²SCAN single point with density of states (36 atoms, 32 k-points, 256-point k-mesh for the density of states, spin-polarised): 37 s on 16 vCPUs (AMD EPYC).", "r²SCAN+SOC single point with density of states (36 atoms, 32 k-points, 256-point k-mesh for the density of states): 91 s on 16 vCPUs (AMD EPYC).", "r²SCAN+SOC single point with band energies (36 atoms, 32 k-points, bands at 12 k-points): 58 s on 16 vCPUs (AMD EPYC).", "Together these used 3.4 vCPU-hours."]}}